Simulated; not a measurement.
{"formula": "MnPSe3", "space_group": "R-3", "property": "surface energy and band edges", "of": {"face": "(0 1 -1 2)", "termination": "P, with 2 Se at 0.26 Å beneath it as cut"}, "method": {"name": "r²SCAN+rVV10 on a slab, with HSE06 for the band edges that are marked so", "program": "dft", "known_error": "Magnets with a gap are untested, and on ten faces of other crystals ionisation energies were on average 0.8 eV too low in r²SCAN and 0.4 eV off in HSE06, and up to 1.7 and 1.1 too low."}, "notes": ["The slab was started in the crystal's magnetic order, and no other was tried at the face.", "The band edges are the crystal's own, and leave out the face's states in the gap.", "Layers, chains or molecules can stay where the learned potential left them, with forces under the limit, so the outer atoms' moves are unsure.", "The moments are sizes, for each element's outermost atoms, however deep those lie. Each is within a sphere whose radius is about 0.4 of its atom's shortest bond, so a change in that bond at the face changes the value by that alone.", "The cut breaks 4.1 Mn–Se (2.72 Å), 4.1 P–Se (2.19 Å) and 2.1 P–P (2.22 Å) bonds per nm², for the two new faces together.", "The slab's atoms weren't shaken in DFT, so any distortion that orders the orbitals at the face may have been missed. In our tests with a U on six faces whose ions have a choice of orbitals, shaking lowered two surface energies, by 12 and 23%.", "The slab is bare and stoichiometric. A learned potential (PET-OMat) chose its cut and starting positions, from which r²SCAN+rVV10 relaxed it, with its middle held. A reconstruction may have been missed.", "The remaining notes are on the crystal's structure and ground state.", "Without a U, the gap in r²SCAN+rVV10 of a compound with moments on an open d shell can be several times too narrow.", "r²SCAN+rVV10 can choose the wrong magnetic order, or give one to a crystal that really has none."], "caution": "Some of these results are doubtful; see the notes after them.", "values": {"surface_energy_J_per_m2": 0.48, "ionisation_energy_eV": 5.78, "electron_affinity_eV": 4.2, "ionisation_energy_hse06_eV": 6.27, "electron_affinity_hse06_eV": 3.84, "gap_at_face_eV": 0.6, "filled_surface_states_above_valence_top_eV": 0.17, "empty_surface_states_below_conduction_bottom_eV": 0.8, "tensile_surface_stress_averaged_over_directions_N_per_m": 0.5, "outer_atoms_move_out_from_slab_middle_A": {"P": 0.33}, "moment_within_spheres_of_topmost_atoms_μB": {"Mn": 3.7}, "their_moment_within_spheres_in_the_crystal_μB": {"Mn": 4.38}}, "structure": {"cell": {"a": 6.354, "c": 20.072}, "sites": [["Mn", "6c", 0, 0, 0.1675], ["P", "6c", 0, 0, 0.4446], ["Se", "18f", -0.0009, 0.3351, 0.2512]], "relaxed_in": "r²SCAN+rVV10", "starting_structure": "a calculated one from the Materials Project", "slab": {"atoms": 50, "thickness_A": 24.1, "surface_cell": {"a": 6.35, "b": 7.63, "gamma": 90.0}}}, "ground_state": {"method": "r²SCAN+rVV10", "program": "dft", "energy_above_hull_meV_per_atom": 0, "magnetic_order": "antiferromagnetic"}, "notes_on_the_results": {"notes": ["Relaxing forms new P–Se bonds of 2.31 Å in place of severed ones.", "It moves P atoms by up to 1.1 Å, so the values are of a face that has rearranged, and may no longer end as it was cut.", "Another cut of this face gives 0.44 J/m²."]}, "run_times": {"this_property": ["The learned potential PET-OMat, first guess at the structure, which DFT may not use (10 atoms): 15 s on 4 vCPUs (AMD EPYC).", "The learned potential PET-OMat, screening and relaxations of candidate slabs, 3 runs (at most 96 atoms): from 37 s (1 face) to 2.7 min (13 faces) on 16 vCPUs, summing to 4.1 min.", "r²SCAN+rVV10 relaxation in a fixed cell, 10 runs (spin-polarised, cell with vacuum): from 14 s (30 atoms, 9 k-points, 2 steps) to 3.7 min (40 atoms, 12 k-points, 6 steps) on 16 vCPUs, summing to 15 min.", "r²SCAN+rVV10 single point, 16 runs (spin-polarised): from 17 s (20 atoms, 16 k-points, cell with vacuum) to 2.5 min (50 atoms, 20 k-points, cell with vacuum) on 16 vCPUs, summing to 15 min.", "r²SCAN+rVV10 single point, 4 runs (spin-polarised): from 19 s (10 atoms, 4×4×4 k-mesh) to 39 s (10 atoms, 60 k-points) on 4 vCPUs (AMD EPYC), summing to 2.0 min.", "r²SCAN+rVV10 single point with band energies, 5 runs (spin-polarised, cell with vacuum): from 38 s (30 atoms, 16 k-points, bands at 8 k-points) to 5.1 min (50 atoms, 20 k-points, bands at 20 k-points) on 16 vCPUs (AMD EPYC), summing to 15 min.", "r²SCAN+rVV10 single point with band energies (10 atoms, 36 k-points, bands at 1 k-point, spin-polarised): 18 s on 4 vCPUs (AMD EPYC).", "HSE06 single point with band energies (10 atoms, 36 k-points, bands at 3 k-points, spin-polarised): 45 s on 16 vCPUs (AMD EPYC).", "HSE06 single point, 5 runs (spin-polarised, cell with vacuum): from 12 min (20 atoms, 4 k-points) to 55 min (30 atoms, 9 k-points) on 16 vCPUs (AMD EPYC), summing to 2.7 h.", "Together these used 56 vCPU-hours.", "These runs were for 5 cuts of its faces together."]}}